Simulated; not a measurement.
{"formula": "Y4RhGa3", "space_group": "Pmm2", "property": "magnetic moments under pressure", "method": {"name": "r²SCAN, from cells of slightly less and more volume with the shape and atoms relaxed, at 0 K", "program": "dft", "known_error": "In our tests of r²SCAN on three strongly magnetic metals, the net moment's fall with pressure was within 12% of the measured one in two of them, but three times too small in YFe₂, and in 29 crystals whose d ln m/d ln V was 1 or more, another meta-GGA found no magnetic order in half, and typically differed by a factor of two in the rest."}, "caution": "The crystal's structure or ground state is in some doubt; see the notes after the results.", "structure": {"cell": {"a": 4.134, "b": 4.195, "c": 10.704}, "sites": [["Y", "1a", 0, 0, 0], ["Y", "1b", 0, 0.5, 0.4831], ["Y", "1c", 0.5, 0, 0.7064], ["Y", "1d", 0.5, 0.5, 0.2109], ["Rh", "1a", 0, 0, 0.2744], ["Ga", "1b", 0, 0.5, 0.7744], ["Ga", "1c", 0.5, 0, 0.4195], ["Ga", "1d", 0.5, 0.5, 0.922]], "relaxed_in": "r²SCAN", "starting_structure": "a calculated one from the Alexandria database"}, "values": {"log_moment_slope_with_log_volume": -1.91, "hydrostatic_bulk_modulus_GPa": 75.1}, "ground_state": {"method": "r²SCAN", "program": "dft", "energy_above_hull_meV_per_atom": 39, "magnetic_order": "ferromagnetic", "kind_of_order_is_decided_in_this_method": false}, "notes_on_the_results": {"notes": ["With 2% less and more volume (steps of 0.02 in ln V), and the shape and atoms relaxed, in the same magnetic order, the pressure changes by +1.56 and −1.44 GPa, which is a bulk modulus of 75.1 GPa. Each 1% of volume changes a by 0.33%, b by 0.39% and c by 0.28%.", "The integral of the spin density's size, which is 0.12 μB per atom, changes by +3.54% when squeezed and by −4.08% when stretched, so d ln m/d ln V is −1.91. The net moment changes by +0.034 and −0.038 μB per formula unit.", "The remaining notes are on the crystal's structure and ground state.", "The magnetic order is undecided, since the lowest states are too close to rank with confidence. DFT often gives a metal weak moments that the real one lacks, so this one's may not be real."]}, "run_times": {"this_property": ["r²SCAN relaxation in a fixed cell, 8 runs (8 atoms, 486 k-points, spin-polarised): from 59 s to 2.1 min (both of those: 3 steps) on 16 vCPUs, summing to 11 min."]}}